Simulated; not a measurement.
{"formula": "Th2ZrB6C3", "space_group": "P6/mmm", "property": "plasma frequency and Fermi velocity", "method": {"name": "r²SCAN", "program": "The DFT code and BoltzTraP2 26.3.1", "known_error": "In our tests on 28 metals, its plasma frequencies missed the measured ones by 13% in the median and were mostly too high, most of all in the magnets Fe and FeSn, at 1.7 and 2.6 times the measured."}, "notes": ["BoltzTraP2 interpolated the bands from 336 irreducible k-points. The sums over the Fermi surface are at 300 K, without spin–orbit coupling. The plasma frequency is Drude's, unscreened. All electrons are taken to have one mean free path λ, which isn't calculated. Correlations that make electrons heavier are left out."], "values": {"plasma_frequency_eV": 3.16, "rms_fermi_velocity_1e5_m_per_s": 3.95, "resistivity_times_mean_free_path_1e-16_ohm_m2": 22.1, "lowest_plasma_frequency_eV": 2.96, "highest_plasma_frequency_eV": 3.53, "resistivity_times_mean_free_path_along_best_axis_1e-16_ohm_m2": 18.7, "resistivity_times_mean_free_path_along_worst_axis_1e-16_ohm_m2": 24.2}, "structure": {"cell": {"a": 6.63, "c": 3.597}, "sites": [["Th", "2c", "1/3", "2/3", 0], ["Zr", "1a", 0, 0, 0], ["B", "6k", 0.2724, 0, 0.5], ["C", "3g", 0.5, 0, 0.5]], "relaxed_in": "r²SCAN", "starting_structure": "a calculated one, made by putting other elements into a structure from the Materials Project or the Crystallography Open Database and relaxing it with the learned potential PET-OMat"}, "ground_state": {"method": "r²SCAN", "program": "dft", "energy_above_hull_meV_per_atom": 0, "magnetic_order": "none"}, "notes_on_the_results": {"notes": ["The plasma frequency is 2.96 eV in the ab plane and 3.53 along c, with a root mean square of 3.16. On their own k-mesh, these sums have 0.28 states per eV and atom at the Fermi level.", "The resistivity times λ is 24.2 × 10⁻¹⁶ Ω m² in the ab plane and 18.7 along c, with a harmonic mean of 22.1."]}, "run_times": {"this_property": ["r²SCAN single point with band energies (12 atoms, 396 k-points, bands at 56 k-points): 10 s on 4 vCPUs (AMD EPYC).", "r²SCAN single point with band energies, 4 runs (12 atoms, 396 k-points): from 4 s (bands at 140 k-points) to 6 s (bands at 320 k-points) on 16 vCPUs (AMD EPYC), summing to 21 s.", "BoltzTraP2, band interpolation and Boltzmann transport, 3 runs (12 atoms, 4 bands): from 3 s (56 irreducible k-points) to 4 s (336 irreducible k-points) on 4 vCPUs (AMD EPYC), summing to 11 s.", "Together these used 7.0 vCPU-minutes."]}}